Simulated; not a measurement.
{"formula": "YScGe", "space_group": "P-62m", "property": "magnetic ordering temperature, exchange couplings and magnons", "method": {"name": "r²SCAN linear response, with a classical Monte Carlo", "program": "The DFT code and UppASD 6.0.2"}, "notes": ["The spins are turned slightly, with all the electrons free to relax, and the energy is mapped on E = −Σ J e·e over pairs of unit vectors, so a positive J favours parallel spins.", "The Curie–Weiss temperature is much rougher than an ordering temperature, and can have the wrong sign where couplings compete.", "A coupling's neighbours are the number of such pairs that an atom of its first site has, on average.", "An element's sites are numbered as they come in the structure.", "The remaining notes are on the crystal's structure and ground state.", "r²SCAN can give a metal moments that are too large, or that the real one lacks, and can choose the wrong order."], "caution": "Some of these results are doubtful; see the notes after them.", "structure": {"cell": {"a": 7.568, "c": 4.19}, "sites": [["Y", "3f", 0.4116, 0, 0], ["Sc", "3g", 0.7528, 0, 0.5], ["Ge", "1a", 0, 0, 0], ["Ge", "2d", "1/3", "2/3", 0.5]], "relaxed_in": "r²SCAN", "starting_structure": "a calculated one from the Alexandria database"}, "values": {"curie_temperature_K": 841, "mean_field_temperature_K": 1250, "curie_weiss_temperature_K": 1250, "model_keeps_the_order": true, "magnon_bandwidth_meV": 1090, "spin_wave_stiffness_meV_Å2": 757, "exchange_stiffness_pJ_per_m": 8.7, "mean_spins_with_what_they_induce_μB": {"Y": 0.87, "Sc": 1.11}, "chief_couplings": [{"pair": "Sc–Sc", "distance_Å": 3.24, "neighbours": 2, "J_meV": 45.2}, {"pair": "Sc–Sc", "distance_Å": 4.19, "neighbours": 2, "J_meV": 8.8}, {"pair": "Y–Sc", "distance_Å": 3.33, "neighbours": 2, "J_meV": 41.5}, {"pair": "Y–Sc", "distance_Å": 3.43, "neighbours": 4, "J_meV": 46.3}, {"pair": "Y–Sc", "distance_Å": 5.6, "neighbours": 4, "J_meV": 3.1}, {"pair": "Y–Y", "distance_Å": 3.96, "neighbours": 4, "J_meV": 11.0}, {"pair": "Y–Y", "distance_Å": 4.19, "neighbours": 2, "J_meV": 4.1}, {"pair": "Y–Y", "distance_Å": 7.57, "neighbours": 2, "J_meV": 6.5}, {"pair": "Y–Y", "distance_Å": 7.57, "neighbours": 4, "J_meV": -0.7}]}, "ground_state": {"method": "r²SCAN", "program": "dft", "energy_above_hull_meV_per_atom": 0, "magnetic_order": "ferromagnetic"}, "notes_on_the_results": {"notes": ["In this calculation it is a metal. The moments on Ge1 (0.19 μB) and Ge2 (0.11 μB) count as induced, and not as spins. Induced moments are by Hirshfeld's partitioning.", "All of one atom's couplings add up to: Y +285, Sc +358 meV. The model fades them out between 12 and 24 Å, and each sum is of the faded ones, though the chief couplings are given whole.", "In the model this order is stable against every small turn, so no spiral, canting or other order lies lower.", "Moments this small change their size as they turn, which the model leaves out, so the temperatures may be wrong by a factor of two or more.", "The magnons are from linear spin-wave theory without anisotropy. The higher magnons would be broadened by the electrons' spin flips. The model holds these small moments at a fixed size, so its magnons may be far off.", "The response is on a k-mesh of 588 points, with a smearing of 0.1 eV.", "A metal's distant couplings converge slowly. In our test on 142 metals of up to 16 atoms, by the force theorem, a k-mesh 1.5 times as fine, with the couplings faded out by 36 Å, changed the mean-field temperature by a median 1%. It changed those stiffnesses and magnon speeds that we would give as values by a median 3%, and one in ten by over 14%, and it reversed the order's stability against small turns in 9 of the metals."]}, "run_times": {"this_property": ["r²SCAN single point (9 atoms, 112 k-points, spin-polarised, light settings): 16 s on 4 vCPUs (AMD EPYC).", "r²SCAN single point with exchange couplings (9 atoms, 588 k-points, spin-polarised): 11 min on 8 vCPUs (Intel Xeon).", "UppASD, classical Heisenberg Monte Carlo temperature scan with the model's ground state and spin waves (6 spins and 5,040 couplings per cell, supercells of some thousands of spins): 7.5 min on 4 vCPUs (AMD EPYC).", "Together these used 1.9 vCPU-hours."]}}